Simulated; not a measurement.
{"formula": "Bi2ZnS4", "space_group": "C2/m", "property": "lattice thermal conductivity", "of": {"temperature_K": 300}, "method": {"name": "harmonic phonons by finite displacements in r²SCAN", "program": "Our DFT code for the forces and phonopy 4.13 for the interpolation, with our own scripts for the force constants and sums", "known_error": "In our tests of r²SCAN, 11 of 136 crystals with a measured structure had an imaginary mode, and in 7 crystals whose lowest mode was at 20i to 73i cm⁻¹, VASP's lay within 9 cm⁻¹ of it."}, "notes": ["The vibrations are calculated without spin–orbit coupling, which can shift them with such heavy atoms.", "The remaining notes are on the crystal's structure and ground state.", "Without spin–orbit coupling, the gap in r²SCAN of a compound of Pb, Bi or Po can be far wider than the real one, as it is in PbTe and Bi₂Te₃.", "With spin–orbit coupling a gap in r²SCAN is usually too narrow, so it needn't be nearer the real one than the gap without."], "caution": "Some of these results are doubtful; see the notes after them.", "structure": {"cell": {"a": 12.78, "b": 3.99, "c": 14.508, "beta": 115.72}, "sites": [["Bi", "4i", 0.2229, 0, 0.3714], ["Bi", "4i", 0.3514, 0, 0.136], ["Zn", "2a", 0, 0, 0], ["Zn", "2c", 0, 0, 0.5], ["S", "4i", 0.0097, 0, 0.1622], ["S", "4i", 0.153, 0, 0.6661], ["S", "4i", 0.335, 0, 0.9515], ["S", "4i", 0.3935, 0, 0.5573]], "relaxed_in": "r²SCAN", "starting_structure": "a calculated one from the Open Quantum Materials Database"}, "values": {"conductivity_W_per_m_K": null}, "ground_state": {"method": "r²SCAN", "program": "our DFT code", "energy_above_hull_meV_per_atom": 68, "magnetic_order": "none"}, "notes_on_the_results": {"notes": ["No conductivity was calculated, since the Boltzmann equation needs every phonon to be real.", "There are imaginary modes at 6 of the 6 wavevectors that were calculated. The lowest calculated mode is 85i cm⁻¹ at Γ. It has 67% of its kinetic energy on Zn and 33% on S, and moves the atoms mostly along b. Zn moves furthest. So the crystal would distort at 0 K, unless zero-point motion prevents it. Heat can make such a structure stable, which harmonic phonons can't show."]}, "run_times": {"this_property": ["Our DFT code, r²SCAN single point (14 atoms, 120 k-points): 43 s on 4 vCPUs (Intel Xeon).", "Our DFT code, r²SCAN single point, 121 runs: from 12 s (14 atoms, 120 k-points) to 43 s (28 atoms, 60 k-points) on 16 vCPUs (AMD EPYC), summing to 54 min.", "Our DFT code, r²SCAN DFPT permittivity and Born charges with their ground state (14 atoms, 54 k-points, further k-points of its own for the field's response): 48 s on 16 vCPUs (AMD EPYC).", "phonopy, phonon spectrum and thermal properties from given force constants (14 atoms): 11 s on 4 vCPUs (Intel Xeon).", "phonopy, phonon density of states from given force constants (14 atoms): 5 s on 4 vCPUs (Intel Xeon).", "Together these used 15 vCPU-hours."]}}